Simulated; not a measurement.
{"formula": "KTlO2", "space_group": "R-3m", "property": "point defect", "of": {"defect": "interstitial O"}, "method": {"name": "r²SCAN supercell at one k-point, searched from several starting structures in PBEsol, corrected for its size, and set against HSE06's band edges", "program": "VASP 6.6.1, with our DFT code for the band edges and the permittivity, our DFT code for the search for higher spins, and pydefect 0.10.1 for the correction"}, "notes": ["Charges from +2 to −2 were calculated, in a supercell of 64 atoms whose images lie 10.0 Å apart. There, at one mean-value k-point, away from Γ, VASP relaxed 16 defect structures with PBEsol, and then, with r²SCAN, the best at each charge that the defect held. A relaxation stops, often at its first step in the second functional, once it is predicted to gain under 4 meV more in the first or 8 meV in the second, and that gain is counted. One that runs out of steps may have up to 50 meV left. The size correction (after Kumagai and Oba) uses a static permittivity of 7.9 to 15.1 by axis.", "O₂ is taken as no richer than at 1000 K and 1 bar, and all else is at 0 K.", "The remaining notes are on the crystal's structure and ground state.", "The gap in r²SCAN is typically 20 to 30% too narrow, by our tests."], "caution": "Some of these results are doubtful; see the notes after them.", "values": {"host_band_gap_eV": 2.08, "stable_charges": null, "transition_levels": [{"charges": "+2/+1", "above_valence_band_eV": null, "below_conduction_band_eV": null}, {"charges": "+1/0", "above_valence_band_eV": 0.99, "below_conduction_band_eV": 1.09}], "formation_energy_with_fermi_level_at_valence_band_top_eV": {"+2": null, "+1": 1.5, "0": 2.5}, "formation_energy_with_fermi_level_in_mid_gap_eV": 2.5, "growth_for_these_energies": {"favours_the_defect": "most", "chemical_potentials_from_elements_at_0_K_eV": {"O": -1.1}, "in_equilibrium_with": ["O₂ gas at 1000 K and 1 bar"]}, "opposite_growth": {"chemical_potentials_from_elements_at_0_K_eV": {"O": -1.42}, "in_equilibrium_with": ["solid KTlO from the Materials Project"], "adds_to_formation_energy_eV": 0.32}, "unpaired_electrons": {"+2": 2, "+1": 1, "0": 0}, "capture_of_a_carrier": {"charge_before": 1, "captures": "electron", "zero_phonon_line_eV": 1.09, "relaxation_energy_eV": 0.63, "mean_phonon_energy_meV": null, "huang_rhys_factor": null, "classical_barrier_to_nonradiative_capture_eV": null, "emission_peak_if_radiative_eV": null, "emission_width_at_300_K_eV": null}}, "structure": {"cell": {"a": 3.449, "c": 18.302}, "sites": [["K", "3a", 0, 0, 0], ["Tl", "3b", 0, 0, 0.5], ["O", "6c", 0, 0, 0.232]], "relaxed_in": "r²SCAN", "starting_structure": "a calculated one from the Materials Project"}, "ground_state": {"method": "r²SCAN", "program": "our DFT code", "energy_above_hull_meV_per_atom": 0, "magnetic_order": "none"}, "notes_on_the_results": {"notes": ["Aligned by the mean electrostatic potential, HSE06's valence-band top lies 0.64 eV below r²SCAN's, and its conduction-band bottom 0.15 eV above r²SCAN's, whose gap is 1.29 eV with the supercell's settings. These values leave out spin–orbit coupling, which narrows the ground state's gap by 0.05 eV. Unless it is said below, a deep level stays put while those edges move, so its depth changes by that edge's shift.", "At a charge of 0, it has 1 O at 1.46 Å. At a charge of +1, with one unpaired electron and 61% of the atoms' spin on two O, it has 1 O at 1.40 Å. At a charge of +2, with two unpaired electrons and 75% of the atoms' spin on four O, it has 1 O at 1.33 Å.", "From its element at 0 K, whatever else that would form, it costs 1.10 eV less.", "Where a closed shell's last filled and first empty orbitals lay close in energy and were at least partly localised, our DFT code relaxed it in r²SCAN both without spin and as a triplet. For the charge of +2, where they lay 0.14 eV apart, the triplet was then relaxed in VASP too, and there it lies 0.16 eV lower than the closed shell, and so takes its place. No state with opposed spins and no net moment was sought.", "At a charge of +1 the defect can capture an electron from the conduction-band bottom, which frees 1.09 eV. The atoms then move, and give 0.63 eV to phonons, so the emission peaks at 0.46 eV. Of that relaxation, 0.25 eV is the correction for the cell's size, mostly for the ions' polarisation beyond it. The motion and its forces are only those within the cell. By the forces that set off that motion, the phonons' mean energy is 54 meV, and so the Huang–Rhys factor is 12. That makes the band 0.43 eV wide at half its height in the cold, and 0.49 eV at 300 K. The two states' parabolas cross 0.09 eV up, which is the classical barrier to capture without light. Any error in HSE06's gap passes into these energies. The atoms' path between the two charges isn't known, so the phonons' energy, the Huang–Rhys factor and the barrier can't be trusted. By these energies so much of what the capture frees goes to phonons that it would hardly give light, so its peak and width are only for information. In our tests in GaN, this method's emission peaks were 0.15 to 0.9 eV too low.", "This method gives each carrier all of its band edge's move from r²SCAN to HSE06, or none of it, though a carrier may really take a part. Carriers that several atoms near the defect share are given none, which may leave the calculated state too low at a charge of +2 and +1. So the energy at a charge of +2 turns on that, and isn't settled. That leaves the list of stable charges and the level (+2/+1) unsettled.", "These numbers aren't settled, and are only for information. The charges that came out stable are +2, +1 and 0. With the Fermi level at the valence-band top, the formation energy came out at 1.18 eV at a charge of +2. Counted from the valence-band top, the runs put the level (+2/+1) at 0.32 eV.", "With the Fermi level at the valence-band top, the formation energy is 8.39 eV at a charge of −2. By these runs that charge is never stable, and in a larger cell the defect may not keep it.", "By this method, the last hole at a charge of +2 is bound hardly more deeply, if at all, than one that traps itself in the perfect crystal, which gains perhaps 0.26 eV with its self-interaction avoided. So it may belong or pass to the host, and that charge may not be stable. Each charge's spin was chosen at a k-point that splits degenerate levels, and in PBEsol unless another came close there or a triplet was run as above, so a higher one may be the true one. Only its likeliest places were calculated, so a lower one may have been missed. Only the nearest neighbours are listed, so longer bonds may be left out."], "on_the_method": {"known_error": "This sort of defect wasn't checked systematically, but donors' levels deeper than 0.1 eV were 0.4 eV from measured ones on average, and anion vacancies' 0.6 eV; formation energies were 0.5 eV off for Schottky and Frenkel pairs, nearly all in halides, and a like calculation of neutral oxygen vacancies was 0.8 eV off."}}, "run_times": {"this_property": ["Our DFT code, r²SCAN single point (4 atoms, 196 k-points): 5 s on 4 vCPUs (AMD EPYC).", "Our DFT code, HSE06 single point (4 atoms, 256 k-points): 10 s on 16 vCPUs (AMD EPYC).", "Our DFT code, r²SCAN single point with band energies (4 atoms, 432 k-points, bands at 4 k-points): 5 s on 4 vCPUs (AMD EPYC).", "Our DFT code, r²SCAN DFPT Γ-point phonons, permittivity and Born charges with their ground state (4 atoms, 432 k-points, further k-points of its own for the field's response): 13 s on 16 vCPUs (AMD EPYC).", "pydefect, finite-size charge corrections, 17 runs: 2 to 3 s each on 4 vCPUs, summing to 36 s.", "Our DFT code, r²SCAN relaxation of a supercell's atoms, to compare its spins, 2 runs (65 atoms, 1 k-point): 98 s (3 steps) and 4.7 min (spin-polarised, 5 steps) on 4 vCPUs (Intel Xeon).", "Its runs, timed or not, include those on the perfect crystal, and any on an element, but not those behind its hull of competing phases."]}}